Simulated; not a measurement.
{"formula": "Nd(OH)2Cl", "space_group": "P2_1/m", "property": "lattice thermal conductivity", "of": {"temperature_K": 300}, "method": {"name": "the phonons' Boltzmann equation with three-phonon, four-phonon and isotope scattering, and wave-like tunnelling between branches, on forces from r²SCAN", "program": "Our DFT code, phono3py 4.13 and FourPhonon 1.3, with our own scripts for the force constants", "known_error": "In our tests near 300 K, some in PBEsol, crystals that were too anharmonic for this method or had imaginary modes came out at 0.3 to 4 times the measured value."}, "notes": ["Wavevectors q are in the reciprocal axes of the conventional cell.", "Our tests of these vibrations against measurement had no crystal with a partly filled 4f shell in the core.", "The remaining notes are on the crystal's structure and ground state.", "Nd is calculated as trivalent, with its 4f electrons held in the core, so their moment and levels are left out. Its PAW file is pslibrary's, regenerated with an added f projector that was set by agreement with VASP.", "The gap in r²SCAN is usually too narrow, but the 4f levels that are left out, above all Pr's and Tb's, can really lie inside a wide gap, and make the real one narrower still."], "caution": "Some of these results are doubtful; see the notes after them.", "structure": {"cell": {"a": 6.226, "b": 3.889, "c": 6.863, "beta": 113.37}, "sites": [["Nd", "2e", 0.188, 0.25, 0.3655], ["O", "2e", 0.0754, 0.25, 0.6654], ["O", "2e", 0.6008, 0.25, 0.419], ["H", "2e", 0.202, 0.25, 0.8041], ["H", "2e", 0.6128, 0.25, 0.2831], ["Cl", "2e", 0.747, 0.25, 0.9412]], "relaxed_in": "r²SCAN", "starting_structure": "a measured one from the Crystallography Open Database"}, "values": {"conductivity_W_per_m_K": null}, "ground_state": {"method": "r²SCAN", "program": "our DFT code", "energy_above_hull_meV_per_atom": 0, "magnetic_order_without_4f_moments": "none"}, "notes_on_the_results": {"notes": ["The conductivity isn't settled, since the calculation gives its phonons a mean width of 11.4% of their frequencies, which is too wide for the method, whose limit is 8%. That width may be the method's error, since the crystal has stiff bonds, with phonons up to 3767 cm⁻¹, and where such bonds swing, as in a molecular ion, this method can overstate four-phonon scattering. Without four-phonon scattering, whose calculated rates are unsure once they are so high, the mean width would be 1.7%. The fitted force constants give no imaginary phonon.", "The solution itself came to 3.87 W/(m K), as a mean over directions. That and the figures below may be far off, and count as no values. In our tests, crystals that were too anharmonic mostly came out at 0.4 to 0.9 times their measured conductivities, but CuI at 4 times. The force constants were fitted to the forces in 118 randomly displaced supercells, with Born charges found by perturbation theory in our DFT code with r²SCAN.", "By direction, the solution came to 3.25 W/(m K) along a, 5.53 along b and 3.20 along c, and its principal values are 2.57, 3.51 and 5.53. The lowest lies 31° from the normal to a and b.", "The heat capacity is 2.24 MJ/(m³ K). In displacements as large as classical thermal motion's, the cubic forces are 19% of the harmonic ones. The strongest bonds set that figure, which says little of a loosely held atom. Over all the modes, most of which carry little heat, the phonons' widths are on average 11.4% of their frequencies, and would be 1.7% without four-phonon scattering. Four-phonon collisions make 17% of the scattering of those that carry the heat.", "Half of the heat is carried by phonons below 53 cm⁻¹, and nine tenths below 138, in a spectrum that reaches 3767 and whose widest gap runs from 799 to 3745. Half is carried by free paths of over 24 nm, in modes that hold 0.98% of the heat capacity. Half is carried by phonons that are faster than 2.6 km/s, and half by those that live longer than 7.8 ps. These medians follow whichever modes still carry the heat, so more scattering can raise them. Those figures are of the mean over directions. In the worst one, half of the heat is carried by modes that hold 0.30% of the heat capacity, and the carriers' velocities have a median component that way of 1.9 km/s, and their lifetimes a median of 9.6 ps. In the best, those are 0.84%, 2.2 km/s and 6.7 ps.", "By frequency, in steps of 50 cm⁻¹ from zero, the shares of the heat are 44, 36, 12, 3, 0 and 1%, with 5% above 300. By branch, counted from the lowest at each wavevector, the first 6 carry 19, 31, 30, 3, 3 and 4%, and the other 30 together 10%.", "These are the 8 modes with the largest shares of the heat on this mesh of 637 wavevectors, each with its number of equivalent wavevectors, its frequency, speed and lifetime, and their joint share: branch 3 at q = (0, 1/13, 0), ×2, 36 cm⁻¹, 5.3 km/s, 51 ps, 5.6%; branch 3 at q = (1/7, 0, −1/7), ×2, 37 cm⁻¹, 4.1 km/s, 32 ps, 2.6%; branch 2 at q = (0, 1/13, 0), ×2, 21 cm⁻¹, 3.1 km/s, 61 ps, 2.4%; branch 2 at q = (0, 1/13, 1/7), ×4, 27 cm⁻¹, 2.6 km/s, 42 ps, 2.2%; branch 1 at q = (1/7, 0, −1/7), ×2, 21 cm⁻¹, 2.7 km/s, 60 ps, 2.1%; branch 2 at q = (1/7, 1/13, −1/7), ×4, 30 cm⁻¹, 2.7 km/s, 33 ps, 1.9%; branch 3 at q = (1/7, 1/13, −1/7), ×4, 52 cm⁻¹, 4.6 km/s, 10 ps, 1.8%; branch 3 at q = (0, 0, 1/7), ×2, 34 cm⁻¹, 4.4 km/s, 20 ps, 1.8%. The modes nearest Γ also stand for the longer waves that the mesh misses, so their shares, and those of the lowest frequencies, depend on the mesh. The four-phonon rates are sampled at random, so the lifetime and share of a mode that is scattered mostly that way can be far off.", "It would be 25% higher without four-phonon scattering, 1% higher with one isotope of each element, and the same by relaxation times, which treat every collision as resisting the flow. Tunnelling between modes gives 11% of it, or 0.44 W/(m K), which is left out of the shares of the heat above. Our own correction for the longest sound waves, which phono3py's mesh samples poorly, gives 13% of the conductivity. In grains of 100 nm, whose walls scatter every phonon, it is 2.89 W/(m K), or 75% as much. That includes 0.45 W/(m K) of tunnelling, which was calculated again with the walls' scattering added to the modes' widths. Of the heat in those grains, tunnelling aside, half is carried below 69 cm⁻¹ and nine tenths below 169, and the lowest three branches carry 73%. With tunnelling, the conductivity within such a grain is 2.49 W/(m K) along a, 4.12 along b and 2.30 along c. Tunnelling isn't calculated again for the mean values without four-phonon scattering and with one isotope of each element, but is held at 0.44 W/(m K).", "By the fitted force constants, the lowest optical mode at Γ is 105 cm⁻¹, moving the atoms mostly along a, with 82% of its kinetic energy on Cl and 14% on Nd; and the lowest mode of the waves that double the cell, at q = (0, 0, 1/2), is 33 cm⁻¹, moving the atoms mostly along a, with 79% of its kinetic energy on Nd and 18% on O. Under 40 cm⁻¹ the fit can be off by tens of cm⁻¹, and can hide a weak instability. A mode can be low because its atoms are heavy, so these shares needn't show which atom is held most loosely.", "At 300 K its phonons are strongly damped. Heat then also shifts their frequencies, which is left out, and can change the value by a third or more. The widths and the four-phonon share may be too high, and the conductivity too low, since the crystal has stiff bonds, with phonons up to 3767 cm⁻¹, and where such bonds swing, as in a molecular ion, this method can overstate four-phonon scattering. The 4f levels of Nd, which scatter phonons and hold heat in a real crystal, are left out. Hydrogen's zero-point motion is large, and its effect on the force constants is left out. In our test, r²SCAN gave LiH 1.5 times its measured conductivity, and NaH 3 times a pressed pellet's.", "A separate calculation of its harmonic spectrum, by frozen waves, found no imaginary mode at its own wavevectors.", "The remaining notes are on the crystal's structure and ground state.", "An estimate puts this formula's other structure higher. It rests on a stored DFT result in VASP's r²SCAN, shifted by a fit to the scale of our DFT code's r²SCAN. Only the shift depends on a structure that a learned potential relaxed."]}, "run_times": {"this_property": ["Drawing of randomly displaced supercells: 2 s on 4 vCPUs (Intel Xeon).", "Our DFT code, r²SCAN single point, 82 runs: from 9 s (36 atoms, 2×2×2 k-mesh) to 31 s (48 atoms, 2×2×2 k-mesh) on 4 vCPUs, summing to 23 min.", "Our DFT code, r²SCAN single point, 40 runs: from 8 s (36 atoms, 18 k-points) to 14 s (60 atoms, 9 k-points) on 16 vCPUs (AMD EPYC), summing to 7.1 min.", "Our DFT code, r²SCAN DFPT permittivity and Born charges with their ground state (12 atoms, 60 k-points, 144-point k-mesh for the field's response in a reduced basis, 600-point k-mesh for the sum of the electric susceptibility): 55 s on 16 vCPUs (AMD EPYC).", "phono3py and FourPhonon, phonon Boltzmann transport with three-phonon scattering and randomly sampled four-phonon processes, after a fit of force constants to given forces (12 atoms, 637 three-phonon q-points): 4.2 min on 16 vCPUs (AMD EPYC).", "Together these used 4.8 vCPU-hours."]}}